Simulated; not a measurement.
{"formula": "Cu2PdF8", "space_group": "C2/m", "property": "relaxed structure and formation energy", "method": {"name": "r²SCAN+rVV10", "program": "dft", "known_error": "On layered crystals in our tests, it missed measured formation enthalpies by 0.08 eV per atom and volumes by 1.9% on average; but in 131 F-rich crystals, r²SCAN+rVV10, mostly without a U, made every volume smaller than the measured one, by 6% on average. Its competing phases and elements may have used any of our builds. Put on one zero, their energies agreed within 0.13 meV per atom in nine of ten, but about one magnetic run in fifty ended in another state."}, "notes": ["A learned potential took the relaxation's first steps, and DFT finished it. No distortion of lower symmetry was looked for, except any that an order of spins or orbitals brings, so the crystal may be unstable against one.", "The hull is built from a list of measured and predicted phases of these elements, in the same method. Most of those were relaxed by a learned potential and then loosely by DFT, which in a few left the potential's cell as it was.", "In our tests the cohesive energies of 22 transition metals missed by 0.4 eV per atom on average, and a compound carries its elements' errors in proportion.", "A label such as F1 counts that element's sites, in the structure's order.", "The formation energy is relative to fcc Cu, fcc Pd (ferromagnetic in r²SCAN+rVV10, unlike the real metal; the moments lower that metal by about 10 meV per Pd atom) and F₂ molecules.", "Its gap is called direct or indirect in the zone of the magnetic cell, which is twice as large as the crystal's primitive cell and folds its bands.", "Without a U, the gap in r²SCAN+rVV10 of a compound with moments on an open d shell can be several times too narrow.", "r²SCAN+rVV10 can choose the wrong magnetic order, or give one to a crystal that really has none."], "structure": {"cell": {"a": 7.89, "b": 7.025, "c": 4.837, "beta": 102.39}, "sites": [["Cu", "4i", 0.3223, 0, 0.5266], ["Pd", "2a", 0, 0, 0], ["F", "4i", 0.1909, 0, 0.8089], ["F", "4i", 0.4485, 0, 0.2451], ["F", "8j", 0.1302, 0.1748, 0.2747]], "relaxed_in": "r²SCAN+rVV10", "before_relaxation": {"source": "a calculated one from the Alexandria database", "space_group": "C2/m", "cell": {"a": 7.887, "b": 7.515, "c": 4.996, "beta": 101}, "sites": [["Cu", "4i", 0.3162, 0, 0.518], ["Pd", "2a", 0, 0, 0], ["F", "4i", 0.2037, 0, 0.8207], ["F", "4i", 0.4573, 0, 0.2534], ["F", "8j", 0.1275, 0.1653, 0.2728]]}}, "values": {"formation_energy_eV_per_atom": -1.611, "energy_above_hull_meV_per_atom": 87, "cohesive_energy_eV_per_atom": 3.41, "band_gap_eV": 1.09, "gap_is_direct": false, "least_direct_gap_eV": 1.14, "density_g_per_cm3": 4.89, "volume_Å3_per_atom": 11.9, "magnetic_order": "antiferromagnetic", "kind_of_order_is_decided_in_this_method": true, "net_moment_μB_per_formula_unit": 0.0, "dimensions_of_bonding": 2, "is_polar": false, "nearest_neighbours_Å": {"Cu–F": 1.85, "Pd–F": 1.93}, "neighbours": {"Cu": "7 F (5 at 1.85 to 2.12 and 2 at 2.48 Å)", "Pd": "6 F at 1.93 Å [PdF₆ octahedron, angles 79 to 101°]", "F1": "1 Cu at 1.88 Å and 1 Pd at 1.93 Å (Cu–F–Pd 163°)", "F2": "2 Cu at 1.85 and 1.91 Å (100° apart)", "F3": "1 Pd at 1.93 Å and 2 Cu at 2.12 and 2.48 Å"}, "shortest_distances_of_other_pairs_Å": {"Cu–Cu": 2.87, "Cu–Pd": 3.19}, "lowest_mixture_of_other_formulas": [{"formula": "CuPdF6", "space_group": "P-1", "share_of_atoms": 0.727, "formation_energy_eV_per_atom": -1.639, "structure_is_by_analogy": true}, {"formula": "CuF2", "space_group": "P2_1/c", "share_of_atoms": 0.273, "formation_energy_eV_per_atom": -1.855, "structure_is_from": "the Materials Project"}], "energy_above_that_mixture_meV_per_atom": 87}, "notes_on_the_results": {"notes": ["Through its 7 F, Cu shares edges with 3 Cu and 1 Pd, and corners with 3 Pd. Through its 6 F, Pd shares edges with 2 Cu, and corners with 6 Cu.", "The strongest bonds, judged by their lengths, form layers, and the shortest contact between those is Cu–F at 2.48 Å. The longer bonds between the layers would make it count as three-dimensional if all were about 0.1 Å shorter, so calling it layered says little about how firmly the layers hold.", "Another structure of this formula, one built by analogy with a form of PdAu₂F₈, in space group P2_1/c, lies 56 meV per atom below the crystal. That structure has a formation energy of −1.666 eV per atom and 11.8 Å³ per atom, and is listed with 22 atoms in its primitive cell. On its own mesh of k-points, that structure's gap is 0.7 eV in r²SCAN+rVV10 (a full calculation may find another magnetic order, and a gap that differs by about 1 eV)."]}, "run_times": {"relaxation_and_ground_state": ["The learned potential PET-MAD, first guess at the structure, which DFT may not use (11 atoms): 10 s on 4 vCPUs (AMD EPYC).", "r²SCAN+rVV10 single point, 2 runs (11 atoms): 8 s (147 k-points, light settings) and 11 s (75 k-points, spin-polarised) on 4 vCPUs (AMD EPYC).", "r²SCAN+rVV10 single point, 16 runs (spin-polarised): from 5 s (11 atoms, 147 k-points, light settings) to 33 s (11 atoms, 384 k-points) on 16 vCPUs (AMD EPYC), summing to 3.0 min.", "r²SCAN+rVV10 relaxation, 4 runs (spin-polarised): from 14 s (11 atoms, 324 k-points, 2 steps) to 34 s (22 atoms, 162 k-points, 6 steps) on 16 vCPUs (AMD EPYC), summing to 88 s.", "r²SCAN+rVV10 single point with band energies, 2 runs (22 atoms, 162 k-points, spin-polarised): 28 s (bands at 55 k-points) and 32 s (bands at 81 k-points) on 16 vCPUs (AMD EPYC).", "Together these used 89 vCPU-minutes."]}}